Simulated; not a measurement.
{"material": "amorphous Ti₅₀La₂₆Si₂₄ oxide", "nominal_atomic_percent": {"La": 9.06, "O": 65.16, "Si": 8.36, "Ti": 17.42}, "how_its_cells_were_made": "The learned potential PET-MAD-S 1.6 cooled 6 melts of about 100 atoms (starting temperature 3500 to 3900 K) at 78 to 85 K/ps, with its pressure corrected to DFT's, to 45% of their starting temperature, and then to 300 K in a few ps. VASP, in r²SCAN+rVV10 without spin, then relaxed each glass's atoms and volume at 0 K. Springs kept the hot anions from pairing. So fast a quench leaves more disorder than a real glass has, and the composition may really crystallise or unmix.", "cell": "Number 2 of 6. One cell's values scatter about the glass's.", "atoms_in_the_cell": {"La": 8, "O": 64, "Si": 9, "Ti": 17}, "structure": {"method": "A learned potential's quench, last relaxed in r²SCAN+rVV10 by our DFT code.", "cubic_cell_side_angstrom": 10.851, "positions_angstrom": {"La": [[8.83, 10.41, 8.78], [1.4, 5.1, 0.84], [8.56, 3.7, 0.82], [7.2, 10.7, 1.37], [9.38, 3.82, 7.55], [1.45, 6.21, 5.95], [4.18, 6.01, 9.48], [6.8, 1.83, 4.95]], "O": [[2.73, 3.78, 7.12], [5.53, 10.42, 4.87], [5.67, 10.75, 7.53], [5.0, 2.19, 6.73], [8.6, 6.06, 8.55], [8.45, 8.68, 1.96], [0.02, 2.58, 1.25], [3.03, 6.83, 7.67], [10.49, 8.12, 3.5], [10.55, 2.56, 5.86], [10.81, 10.27, 5.0], [2.33, 0.81, 5.15], [3.61, 7.59, 2.13], [3.63, 1.73, 1.89], [5.82, 9.0, 2.56], [1.86, 6.27, 3.12], [4.19, 2.65, 4.2], [1.52, 0.88, 10.72], [4.2, 10.03, 0.92], [4.38, 8.81, 8.97], [8.55, 6.32, 0.5], [5.68, 1.69, 9.36], [6.43, 7.34, 8.76], [7.91, 8.74, 4.48], [2.46, 4.33, 9.72], [8.64, 1.41, 7.24], [6.85, 9.74, 10.03], [6.34, 1.59, 2.62], [8.39, 8.61, 7.56], [0.61, 4.97, 7.82], [5.57, 8.35, 6.18], [1.32, 3.07, 3.55], [0.15, 7.2, 1.27], [10.39, 10.08, 10.54], [3.29, 0.99, 8.42], [3.44, 9.79, 6.57], [5.39, 4.28, 8.95], [5.4, 7.79, 0.22], [3.84, 4.69, 1.95], [10.22, 4.84, 10.24], [5.49, 6.7, 4.02], [8.27, 6.0, 3.43], [10.23, 5.37, 5.48], [10.45, 4.75, 2.53], [8.59, 0.38, 4.77], [0.86, 2.5, 8.64], [1.63, 9.27, 1.26], [1.75, 9.52, 9.21], [8.83, 1.23, 0.18], [7.39, 6.45, 6.29], [1.33, 8.51, 6.68], [7.95, 3.98, 5.37], [0.25, 0.21, 7.57], [1.57, 0.52, 2.57], [7.8, 3.37, 9.5], [9.62, 10.85, 2.35], [9.31, 2.81, 3.39], [6.06, 3.34, 0.55], [6.17, 4.11, 3.39], [5.48, 4.65, 6.07], [10.3, 7.59, 9.66], [2.23, 8.85, 4.11], [2.13, 7.07, 10.42], [3.31, 5.14, 4.83]], "Si": [[1.68, 3.89, 8.38], [10.77, 3.12, 2.77], [6.21, 3.2, 9.75], [7.7, 7.19, 7.7], [4.85, 1.25, 8.03], [5.82, 8.58, 9.65], [9.46, 6.26, 9.97], [5.05, 9.86, 6.32], [4.68, 8.59, 1.48]], "Ti": [[6.18, 8.52, 4.39], [9.39, 9.76, 3.87], [6.61, 5.43, 4.95], [9.26, 4.67, 4.23], [5.2, 3.05, 2.3], [10.43, 0.63, 0.84], [2.77, 8.59, 7.95], [10.01, 0.96, 6.07], [1.36, 8.02, 2.66], [4.01, 3.65, 5.83], [0.9, 8.39, 10.54], [1.73, 9.88, 5.45], [3.76, 5.94, 3.21], [2.67, 0.27, 1.17], [9.24, 7.17, 2.16], [1.53, 0.73, 8.81], [2.57, 1.73, 3.63]]}}, "density": {"method": "The volume that VASP's r²SCAN+rVV10 gave after the learned potential's quench.", "known_error": "It was 4% from the measured density (root mean square) in 45 oxide glasses and dense films.", "g_per_cm3": 4.16}, "thermal_conductivity": {"method": "Calculated by the harmonic theory of Allen and Feldman, in r²SCAN+rVV10 without spin, by our plane-wave PAW DFT code. That relaxed the cell's atoms again at its volume, to 0.003 eV/Å, and found its force constants by perturbation theory, at 500 eV and Γ. They were interpolated to 4×4×4 wavevectors, with the long-ranged forces of the Born charges. A mode's diffusivity sums its couplings to the others by the heat flux, and we gave that sum's delta function a Gaussian's standard deviation of 1.2 meV, which is four spacings of the lower half of the modes. The modes have Bose–Einstein statistics, and the structure is frozen at every temperature. Anharmonicity, the long free paths of sound waves, any electrons' heat and a film's interfaces are left out.", "known_error": "It usually reads low, and it failed its check on films. For about 55 bulk oxide glasses at room temperature, it gave a median 0.8 of the measured value, and 0.65 to 1.1 for eight in ten. About a quarter of those were measured as diffusivities, which we multiplied by our own heat capacities. For 19 oxide and nitride films the median was 0.8 too, but that range was 0.5 to 1.6, and it predicted the changes between one laboratory's films no better than assuming none. In–Zn and In–Ga–Zn oxides read 0.45 to 0.75, and no oxide of Hf or Zr could be checked. Other temperatures are nearly unchecked, and the cold values can be much lower still, as Si₃N₄'s was at 100 K.", "cautions": ["Some of these results are doubtful; see the notes after them."], "at_300_k_w_per_m_k": 0.86, "along_x_y_and_z_at_300_k_w_per_m_k": [0.771, 0.823, 0.986], "by_temperature_w_per_m_k": {"100 K": 0.424, "150 K": 0.589, "200 K": 0.709, "250 K": 0.796, "300 K": 0.86, "400 K": 0.942, "500 K": 0.99, "600 K": 1.02}, "notes_on_the_results": {"cautions": ["In this cell, some interpolated modes away from Γ are imaginary, and are left out."]}}, "dielectric_response": {"method": "Perturbation theory in r²SCAN+rVV10 by our DFT code, on a shifted 2×2×2 mesh, with the ions' part from the harmonic modes at Γ. One soft mode can dominate that part in a cell.", "known_error": "These weren't themselves checked against measurements. In 356 oxide cells both constants were a median 2% above those of a method in VASP, whose static constant erred by about 25% against measured oxides. That one was 1.6 to 1.8 times too high for five of nine films with much La or Zr, and only 0.4 to 0.6 of the four highest measured constants, those of Nb₂O₅, SrTa₂O₆, LaLuO₃ and a bismuth borate.", "electronic_dielectric_constant": 4.08, "static_dielectric_constant": 18.0, "mean_born_charges_e": {"La": 4.24, "O": -2.29, "Si": 3.66, "Ti": 4.69}}, "run_times": ["r²SCAN+rVV10 relaxation, perturbation theory with a field and Allen–Feldman sums in our DFT code (98 atoms): 506 s on 16 vCPUs (AMD EPYC)."]}